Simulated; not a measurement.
{"formula": "AlN", "space_group": "F-43m", "property": "point defect", "of": {"defect": "S on N's site"}, "method": {"name": "HSE06 supercell at one k-point, with the atoms held where r²SCAN left them after a search in PBEsol, and corrected for its size", "program": "VASP 6.6.1, with our DFT code for the band gap and the permittivities, and pydefect 0.10.1 for the correction", "known_error": "Twenty donors' levels were 0.13 eV from measured ones on average, but the eight deeper than 0.1 eV were 0.3 off and the worst 1.2."}, "notes": ["Charges from +1 to −1 were calculated, in a supercell of 72 atoms whose images lie 9.8 Å apart. There, at one mean-value k-point, away from Γ, VASP relaxed seven defect structures with PBEsol, and then, with r²SCAN, the best at each charge that the defect held. A relaxation stops, often at its first step in the second functional, once it is predicted to gain under 4 meV more in the first or 8 meV in the second, and that gain is counted. One that runs out of steps may have up to 50 meV left. The size correction (after Kumagai and Oba) uses a static permittivity of 8.0.", "Only the nearest neighbours are listed, so longer bonds may be left out.", "The remaining notes are on the crystal's structure and ground state.", "The gap in r²SCAN is typically 20 to 30% too narrow, by our tests."], "caution": "Some of these results are doubtful; see the notes after them.", "values": {"host_band_gap_eV": 4.55, "stable_charges": [1, 0], "transition_levels": [{"charges": "+1/0", "above_valence_band_eV": 4.48, "below_conduction_band_eV": 0.08, "kind": "shallow donor"}]}, "structure": {"cell": {"a": 4.37}, "sites": [["Al", "4a", 0, 0, 0], ["N", "4c", 0.25, 0.25, 0.25]], "relaxed_in": "r²SCAN", "starting_structure": "a calculated one from the Materials Cloud three-dimensional crystals database, as copied in the data set Massive Atomic Diversity"}, "ground_state": {"method": "r²SCAN", "program": "our DFT code", "energy_above_hull_meV_per_atom": 24, "magnetic_order": "none"}, "notes_on_the_results": {"notes": ["VASP then ran HSE06 on two of the defect's structures and on the perfect cell, with the atoms held. Those are the states that were stable in r²SCAN or might become so, and the hybrid hasn't tested any other charge. The valence-band top is the perfect cell's highest level, moved by r²SCAN's step from its k-point to the true top, and the gap of 4.6 eV is HSE06's by our DFT code.", "As the Fermi level rises through the gap, the defect's charge goes from +1 to 0. (+1/0) is shallow: no deeper state of its electron was found, and a hydrogen-like model with a calculated band mass of 0.37 free-electron masses binds it by roughly 0.079 eV. No negative state was found to be stable in the gap.", "Counting from the valence-band top, the study from r²SCAN's energies, in the same gap, has (+1/0) shallow, about 0.079 eV from the conduction-band bottom by a hydrogen-like model.", "At a charge of +1, it has 4 Al at 2.21 Å, where N had 4 Al at 1.89 Å.", "At a charge of −1 the extra electrons spread widely from each of the search's usual starting structures that settled in PBEsol, whose conduction band lies too low. So three distorted starting structures were relaxed again at a k-point where that band lies 0.98 eV higher. None gave a settled structure with those electrons localised in the gap. A DX centre isn't ruled out.", "A shallow level's depth isn't the hybrid's own, since the model takes its mass and permittivity from the study in r²SCAN. HSE06 often makes so wide a gap too narrow, by a few tenths of an eV or, in the widest, by over 2 eV, so levels may lie further from one edge or both than is given, and one just inside the true gap may be missed.", "The remaining notes are on the crystal's structure and ground state.", "The crystal lies 24 meV per atom above another structure of this formula, a measured one (COD 9008860) in space group P6_3mc."]}, "run_times": {"this_property": ["Our DFT code, r²SCAN single point (2 atoms, 432 k-points): 3 s on 4 vCPUs (Intel Xeon).", "Our DFT code, HSE06 single point with band energies (2 atoms, 6×6×6 k-mesh, bands at 1 k-point): 2 s on 16 vCPUs (Intel Xeon).", "Our DFT code, r²SCAN single point with band energies (2 atoms, 10×10×10 k-mesh, bands at 4 k-points): 6 s on 4 vCPUs (Intel Xeon).", "Our DFT code, r²SCAN DFPT Γ-point phonons, permittivity and Born charges with their ground state (2 atoms, 432 k-points, further k-points of its own for the field's response): 6 s on 4 vCPUs (Intel Xeon).", "pydefect, finite-size charge corrections, 8 runs: 2 to 3 s each on 4 vCPUs, summing to 19 s.", "Its runs, timed or not, include those on the perfect crystal, and the semilocal search for the defect's structures."]}}